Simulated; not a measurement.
{"material": "GaN with Gd on 8.33% of the cation sites, as a (0001) film at +2% biaxial strain", "series": ["GaN with 4 X on cation sites, in a cell of 48 formula units, as a film at +2% strain: the element X changes", "GaN with 4 Gd on cation sites, in a cell of 48 formula units, as a film: the strain changes", "GaN with n Gd on cation sites, in a cell of 48 formula units, as a film at +2% strain: the number n changes"], "method": "Plane-wave PAW DFT in our DFT code, with static nuclei, in a neutral periodic cell of 48 formula units, Ga44Gd4N48. Structures were searched with the learned potential PET-MAD, which also proposed the steps, and relaxed on r²SCAN+rVV10's forces at the k-point (¼, ¼, ¼). Values in r²SCAN, PBEsol and LDA are each relaxed again in that functional, on its own lattice, and HSE06's are single points on the r²SCAN+rVV10 structures. Energies, gaps and charges are taken on four k-points that include Γ, after a search for lower electronic states, which also tries spin in the main method, and in the others if the gap is narrow. A gap is between the last filled and the first empty level there, a defect's included. The smooth cutoff is centred at 570 eV, or 510 eV in HSE06. The film is a bulk cell with no surfaces, whose plane is held at this strain from the same composition's stress-free wurtzite phase (positive is tensile). Its height is free. The cations are in one fixed quasi-random arrangement. The 4f shell of Gd is held in the core. Coordinations are Hoppe's effective ones, with their weighted bond lengths. The dopants' and vacancies' sites aren't searched again in the reversed state, so it can differ in energy. Uniform reversal is a climbing elastic band on which the columns of atoms along c are held in step. The atoms are otherwise free. A barrier is its top over the starting state. That top wasn't tested for a second unstable direction, so a lower way may lie beside it. The polarisation is half the charge that a reversal moves along c, by Berry phases. Those phases, and the images' and the reversed state's energies, are at (¼, ¼, ¼). The steepest slope is the field along c at which the band's own path would run downhill throughout. Nothing is relaxed in a field, so it only estimates the intrinsic coercive field. Real films switch by nuclei and moving walls, at lower fields. The free path holds no atoms, and its barrier depends on the cell's size. It was searched with PET-MAD, on which its way between the saddles rests. The other methods have only the saddle that is highest in the main one.", "known_errors": ["The checks against measurements give mean differences, for r²SCAN+rVV10 unless another method is named. Our marks were set beforehand. A value's is in brackets, and changes between compositions or stresses have to be within 50% of their size, with 80% going the right way.", "The polarisation, against the remanent one of AlScN, AlBN, AlYN, AlGdN, GaScN and ZnMgO films: 7% off on 15 values (mark 10%); the changes are 37% off; 6 of 6 go the right way. This met our marks.", "The steepest slope of a uniform reversal's energy against its polarisation, in stress-free cells, against alloy films' coercive fields: 4.0 times as large on 9 values (mark 50%). This missed our marks. In clamped AlScN it's 6 times. Films switch by nuclei and moving walls.", "That slope's relative changes, against those of coercive fields: the changes are 39% off; 12 of 14 go the right way. This met our marks.", "Barriers have no measured values. Other dopants weren't checked, nor the effects of vacancies.", "VASP's r²SCAN+rVV10 differs by 1% on 6 barriers (of 228 meV per formula unit on average).", "In undoped crystals, on 24 barriers (of 409 meV per formula unit on average), the differences from the RPA are 3% for r²SCAN+rVV10, 4% for r²SCAN, 8% for PBEsol, 4% for LDA and 2% for HSE06.", "The free path is searched twice, the second time harder, and the lower sound one is kept. ", "Our DFT code warns that the Berry phases' mesh is coarse, but 2×2×4 k-points changed 7 polarisations by 0.2% at most.", "Another quasi-random arrangement of the dopants changed 12 uniform barriers by 4% on average, and 19 meV per formula unit at most."], "starting_state": {"r²SCAN+rVV10": {"a_A": 3.3, "c_A": 5.154, "c_over_a": 1.562, "mean_u": 0.385, "least_and_most_buckling_of_a_column_A": [0.43, 0.64], "volume_per_cation_site_A3": 24.3, "by_element": {"Ga": {"coordination": 4.0, "bond_A": 1.971, "bader_charge_e": 1.64}, "Gd": {"coordination": 4.1, "bond_A": 2.254, "bader_charge_e": 1.92}, "N": {"coordination": 3.8, "bond_A": 1.979, "bader_charge_e": -1.67}}, "mean_stress_in_the_plane_GPa": 7.2}, "gap_eV": {"r²SCAN+rVV10": 2.03, "HSE06": 2.88}}, "uniform_reversal": {"by the layered hexagonal structure": {"motion": "Each buckled layer flattens, and buckles the other way.", "barrier_meV_per_formula_unit": {"r²SCAN+rVV10": 423.2, "r²SCAN": 423.2, "PBEsol": 399.3, "LDA": 417.5, "HSE06": 429.4}, "polarisation_uC_per_cm2": {"r²SCAN+rVV10": 119.2, "r²SCAN": 118.9, "PBEsol": 118.9, "LDA": 121.1}, "steepest_slope_as_a_field_there_and_back_MV_per_cm": {"r²SCAN+rVV10": [34.9, 34.9], "r²SCAN": [35.1, 35.1], "PBEsol": [32.9, 32.9], "LDA": [34.8, 34.7]}, "reversed_state's_energy_meV_per_formula_unit": {"r²SCAN+rVV10": 0.5, "r²SCAN": 0.5, "PBEsol": 0.4, "LDA": 0.4}, "r²SCAN+rVV10": {"anions'_mean_travel_against_the_cations_A": 1.185, "effective_charge_of_an_anion_over_that_travel_e": -3.05, "images": {"charge_switched_uC_per_cm2": [0.0, 6.7, 20.4, 40.1, 63.4, 90.2, 119.2, 148.1, 174.9, 197.8, 217.3, 231.3, 238.3], "energy_meV_per_formula_unit": [0.0, 14.6, 66.2, 163.3, 282.6, 383.8, 423.7, 384.1, 283.0, 165.9, 69.5, 16.0, 0.5], "largest_force_left_eV_per_A": 0.06}}, "top": {"r²SCAN+rVV10": {"a_A": 3.3, "c_A": 4.908, "c_over_a": 1.488, "mean_u": 0.5, "least_and_most_buckling_of_a_column_A": [-0.01, 0.01], "volume_per_cation_site_A3": 23.14, "by_element": {"Ga": {"coordination": 3.2, "bond_A": 1.898, "bader_charge_e": 1.69}, "Gd": {"coordination": 4.3, "bond_A": 2.227, "bader_charge_e": 1.9}, "N": {"coordination": 3.1, "bond_A": 1.903, "bader_charge_e": -1.7}}, "mean_stress_in_the_plane_GPa": -7.8}, "gap_eV": {"r²SCAN+rVV10": 1.91, "HSE06": 2.72}}}}, "lowest_free_path_found": {"search": "PET-MAD relaxed 10 paths, towards 1 reversed state. The one that was kept, by its r²SCAN+rVV10 top, began as the route by the layered hexagonal structure, taken by single columns. It has 21 high summits in PET-MAD, of which r²SCAN+rVV10 refined 1.", "barrier_meV_per_formula_unit": {"r²SCAN+rVV10": 91.0, "r²SCAN": 86.3, "PBEsol": 85.6, "LDA": 91.3, "HSE06": 84.7}, "r²SCAN+rVV10": {"barrier_eV_per_cell": 4.37, "barrier_over_the_lowest_uniform_one": 0.22, "columns_at_the_top": {"under a fifth of the way": 13, "on their way": 1, "over four fifths of the way": 10}}, "top": {"r²SCAN+rVV10": {"a_A": 3.3, "c_A": 5.213, "c_over_a": 1.58, "mean_u": 0.4831, "least_and_most_buckling_of_a_column_A": [-0.67, 0.67], "volume_per_cation_site_A3": 24.58, "by_element": {"Ga": {"coordination": 3.9, "bond_A": 1.962, "bader_charge_e": 1.65}, "Gd": {"coordination": 4.2, "bond_A": 2.265, "bader_charge_e": 1.94}, "N": {"coordination": 3.8, "bond_A": 1.97, "bader_charge_e": -1.67}}, "mean_stress_in_the_plane_GPa": 5.2}, "gap_eV": {"r²SCAN+rVV10": 1.85, "HSE06": 2.69}}}, "changes": {"from": "GaN with Gd on 8.33% of the cation sites, as a (0001) film at 0% biaxial strain", "the barrier to uniform reversal by the layered hexagonal structure, in meV per formula unit": {"r²SCAN+rVV10": -90.2, "r²SCAN": -80.6, "PBEsol": -86.5, "LDA": -93.8, "HSE06": -82.1, "methods_agree_on_the_sign": "yes"}, "the barrier on the lowest free path found, in meV per formula unit": {"r²SCAN+rVV10": -9.1, "r²SCAN": -7.9, "PBEsol": -8.5, "LDA": -9.5, "HSE06": -6.9, "methods_agree_on_the_sign": "yes"}, "the polarisation that reverses by the layered hexagonal structure, in μC/cm²": {"r²SCAN+rVV10": -8.0, "r²SCAN": -7.7, "PBEsol": -8.0, "LDA": -8.4, "methods_agree_on_the_sign": "yes"}}, "r²SCAN+rVV10_structure_at_the_top_by_the_layered_hexagonal_structure": {"cell_A": [[9.899, 0.0, 0.0], [0.0, 11.43, 0.0], [0.0, 0.0, 9.817]], "fractional_positions": {"Ga": "0.0008 0.0017 0.9725; 0.1658 0.2514 0.9716; 0.0029 0.1676 0.2156; 0.1628 0.4181 0.2124; 0.9915 0.0020 0.4696; 0.1585 0.2515 0.4696; 0.9997 0.1682 0.7274; 0.1611 0.4165 0.7247; 0.9996 0.4999 0.9709; 0.1643 0.7504 0.9682; 0.0036 0.6664 0.2161; 0.1630 0.9149 0.2134; 0.9892 0.4991 0.4705; 0.1561 0.7513 0.4733; 0.9992 0.6644 0.7274; 0.1604 0.9163 0.7271; 0.3314 0.9992 0.9709; 0.5005 0.2451 0.9760; 0.3291 0.1687 0.2127; 0.4992 0.4087 0.2174; 0.5071 0.2470 0.4675; 0.3291 0.1615 0.7307; 0.3319 0.5011 0.9705; 0.4993 0.7519 0.9631; 0.3286 0.6716 0.2097; 0.4975 0.9233 0.2135; 0.5060 0.7530 0.4811; 0.3281 0.6740 0.7298; 0.5029 0.9175 0.7302; 0.6687 0.9989 0.9712; 0.8339 0.2481 0.9736; 0.6684 0.1645 0.2153; 0.8367 0.4088 0.2128; 0.6758 0.0001 0.4726; 0.8336 0.2485 0.4692; 0.6724 0.1581 0.7273; 0.8395 0.4144 0.7305; 0.6699 0.4988 0.9723; 0.8362 0.7518 0.9692; 0.8385 0.9225 0.2166; 0.6758 0.4977 0.4727; 0.8372 0.7522 0.4765; 0.6733 0.6720 0.7257; 0.8382 0.9172 0.7275", "Gd": "0.3316 0.9996 0.4714; 0.5044 0.4116 0.7259; 0.3281 0.5055 0.4644; 0.6667 0.6677 0.2218", "N": "0.0023 0.0053 0.2093; 0.1652 0.2517 0.2100; 0.9984 0.1643 0.4790; 0.1408 0.4102 0.4568; 0.0005 0.0027 0.7328; 0.1672 0.2516 0.7312; 0.9995 0.1682 0.9640; 0.1673 0.4179 0.9814; 0.9959 0.5019 0.2088; 0.1644 0.7488 0.2083; 0.9981 0.6613 0.4806; 0.1401 0.9095 0.4614; 0.0006 0.4985 0.7327; 0.1612 0.7535 0.7333; 0.9979 0.6662 0.9629; 0.1665 0.9169 0.9793; 0.3300 0.0031 0.2193; 0.4979 0.2442 0.2115; 0.3315 0.1907 0.4718; 0.5203 0.4092 0.4718; 0.3282 0.9948 0.7232; 0.5024 0.2224 0.7309; 0.3309 0.1652 0.9714; 0.4980 0.4150 0.9706; 0.3354 0.5022 0.2175; 0.4800 0.7637 0.2111; 0.3315 0.6955 0.4761; 0.5244 0.9117 0.4833; 0.3144 0.5101 0.7188; 0.5020 0.7488 0.7329; 0.3327 0.6669 0.9647; 0.4988 0.9193 0.9603; 0.6673 0.9977 0.2092; 0.8372 0.2449 0.2255; 0.6696 0.1627 0.4608; 0.8328 0.4129 0.4715; 0.6727 0.9957 0.7349; 0.8312 0.2490 0.7174; 0.6696 0.1659 0.9818; 0.8355 0.4125 0.9717; 0.6676 0.4779 0.2078; 0.8552 0.7620 0.2313; 0.6687 0.6635 0.4748; 0.8340 0.9171 0.4726; 0.6896 0.5111 0.7362; 0.8377 0.7537 0.7142; 0.6691 0.6690 0.9721; 0.8356 0.9159 0.9716"}}, "run_times": ["one route's r²SCAN+rVV10 relaxations and elastic bands in our DFT code, with starts and steps from PET-MAD (96 atoms): 1,430 s on 8 vCPUs (Intel Xeon).", "a search for paths with PET-MAD, and its r²SCAN+rVV10 saddles in our DFT code, 2 runs (96 atoms): 3,448 to 4,021 s each on 16 vCPUs (AMD EPYC, Intel Xeon).", "r²SCAN+rVV10 single points in our DFT code, with a search for lower electronic states and Bader charges (96 atoms): 1,154 s on 8 vCPUs (Intel Xeon).", "the phases, bands and saddle relaxed again in r²SCAN, in our DFT code, with steps from PET-MAD (96 atoms): 880 s on 8 vCPUs (Intel Xeon).", "r²SCAN single points in our DFT code, with a search for lower electronic states (96 atoms): 408 s on 8 vCPUs (Intel Xeon).", "the phases, bands and saddle relaxed again in PBEsol, in our DFT code, with steps from PET-MAD (96 atoms): 1,536 s on 8 vCPUs (Intel Xeon).", "PBEsol single points in our DFT code, with a search for lower electronic states (96 atoms): 266 s on 8 vCPUs (Intel Xeon).", "the phases, bands and saddle relaxed again in LDA, in our DFT code, with steps from PET-MAD (96 atoms): 570 s on 8 vCPUs (AMD EPYC).", "LDA single points in our DFT code, with a search for lower electronic states (96 atoms): 225 s on 8 vCPUs (Intel Xeon).", "HSE06 single points in our DFT code, with a search for lower electronic states (96 atoms): 1,262 s on 16 vCPUs (AMD EPYC).", "r²SCAN+rVV10 single points in our DFT code, with a search for lower electronic states and Berry phases (96 atoms): 605 s on 8 vCPUs (Intel Xeon).", "r²SCAN single points in our DFT code, with a search for lower electronic states and Berry phases (96 atoms): 1,179 s on 8 vCPUs (Intel Xeon).", "PBEsol single points in our DFT code, with a search for lower electronic states and Berry phases (96 atoms): 665 s on 8 vCPUs (Intel Xeon).", "LDA single points in our DFT code, with a search for lower electronic states and Berry phases (96 atoms): 349 s on 8 vCPUs (Intel Xeon)."]}